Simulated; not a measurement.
{"material": "amorphous SiO₂/largely crystalline HfO₂ with an oxide layer of 50% Mg and 50% Tm, at 3.6×10¹⁴ cations/cm²", "family": "thinner and thicker dipole layers between amorphous silica and largely crystalline hafnia", "design": {"dopant": "Mg", "codopant": "Tm", "share": 50, "cations": 4}, "added_cations_1e14_per_cm2": {"Mg": 1.81, "Tm": 1.81}, "method": "Learned potentials made this structure. NEP89 quenched the two films, and PET-MAD relaxed them, and then, with every mass set to 25 u, melted the middle of the stack at 5000 K, held it at 3200 K for 4.5 ps, cooled it to 1400 K in 9 ps and then to 100 K, and relaxed it. r²SCAN in our DFT code at 500 eV (PAW, Γ point, dipole correction) then relaxed it for up to 12 steps, towards 0.12 eV/Å. Atoms tagged 0 stayed where the potentials put them, and those tagged 2 moved as one body. The undoped stacks' and crystalline oxides' values were calculated beforehand in our DFT code, with the same PAW files. A threshold shift is the vacuum step of a blank, which is the same stack with a layer of HfO₂, less this stack's. The learned potential is poor for open 4f shells, so it melted Lu in place of Tm, and only the DFT relaxation tells the two apart. There Tm is trivalent, with its 4f electrons held in the core, so their levels are left out of the gap. The blank's layer has as many cations as this one. What HSE06 adds to the blank is taken from a blank with eight. No cell was tested for whether bonds still join the silica to the hafnia.", "check_against_measurements": "At this dose the method failed its check. With La, Al and Y, mean shifts from the blank were 0.165 V off, where predicting no shift gives 0.166, though the three came out in the measured order. From the stack with no layer, which wasn't the check's zero, they were 0.05 V off. The measured values were interpolated or scaled from other doses, and the other elements and quantities are unchecked at this one. Measured with Mg alone, in other stacks: −0.2 V (Ritzenthaler et al., ICICDT 2015) and −0.5 V (Sato et al., VLSI Symposium 2008), both at unknown doses. No measured shift was compared for Tm.", "limits": "There is no silicon channel, gate metal or fixed charge, and the layer was put at the interface by hand. The potentials have no explicit long-range electrostatics. PET-MAD's energies favour large dipoles more than r²SCAN's do, so it probably exaggerates differences between layers. The slab's free faces can set its gap. The melt's height is fixed by an assumed volume for each oxide, which the added thickness mostly repeats.", "note": "This is one small glass. Its step scatters from glass to glass by 0.6 to 1.2 V, depending on the layer, so only the mean of many is a prediction. A state's shares are as our DFT code divides it among the atoms, and another division would give other shares.", "caution": "Some of these results are doubtful; see the notes after them.", "zero_of_the_shifts": "The blank only adds HfO₂ to HfO₂, which should shift nothing, yet its vacuum step lies 0.21 ± 0.05 V from that of the stack with no layer, for an unknown cause. So the zero of these shifts is unsure by about that much, and those from the blank were mostly more negative than the measured ones.", "threshold_shift_of_all_cells_V": {"mean": -0.26, "standard_error": 0.084, "cells": 127, "mean_from_the_stack_with_no_layer": -0.047}, "r2SCAN": {"vacuum_step_hafnia_less_silica_eV": -1.193, "slab_gap_eV": 4.087, "highest_filled_state_shares": {"Si": 0.0, "O": 0.95, "Hf": 0.05, "Mg": 0.0, "Tm": 0.0}, "lowest_empty_state_shares": {"Si": 0.01, "O": 0.38, "Hf": 0.61, "Mg": 0.0, "Tm": 0.0}, "threshold_shift_V": -0.247, "largest_force_left_eV_per_angstrom": 0.106, "dopants": {"Mg": {"effective_coordination_number": 4.06, "oxygen_bond_angstrom": 2.028, "share_of_its_oxygens_on_Si": 0.56, "share_of_its_oxygens_on_Hf": 0.89}, "Tm": {"effective_coordination_number": 4.34, "oxygen_bond_angstrom": 2.193, "share_of_its_oxygens_on_Si": 0.8, "share_of_its_oxygens_on_Hf": 0.6}}, "Si_O_Si_bridges": 38, "oxygens_on_one_Si": 20, "O_O_bonds": 0}, "structure_from_the_learned_potentials": {"cell_angstrom": [10.5, 10.5, 28.0], "elements": "Si Si Si O O Si O Si O O O O O Si O Si O Si O O O Si O O Si O O O O O Si Si Si O Si Si O Si O O O O Si O Si O O O O O Si Si O O O Si Si O O O Si O O Si O O O O O O O O O O Hf O Hf Hf Hf O O Hf O O O O O O Hf Hf O Hf Hf O O Hf Hf O O Hf Hf Hf O O O Hf O Hf O Hf Hf O O O O O Hf O O Hf O O O O O O O O O O Hf O O O O O Hf O O Hf O O O Hf O Mg O O Mg O Tm O Tm", "tags": "011111111000010101011101111100100011001111100111110000000001000010010111211122221121122112212122121221212111221211121122111121211211222121222221111111111", "positions_angstrom": [[6.223, 4.49, 6.696], [6.032, 4.451, 9.77], [8.246, 2.562, 10.78], [2.507, 2.235, 11.113], [9.841, 2.564, 14.507], [1.238, 5.584, 11.007], [0.978, 4.948, 9.518], [8.699, 1.821, 13.689], [10.442, 5.243, 11.852], [4.187, 0.811, 6.046], [7.568, 8.087, 6.148], [6.368, 3.982, 8.224], [7.666, 4.291, 5.949], [2.099, 6.289, 15.074], [9.73, 7.758, 7.629], [3.079, 0.749, 11.47], [4.166, 2.169, 8.24], [9.988, 9.48, 12.951], [9.373, 4.705, 7.883], [7.821, 1.021, 10.495], [9.763, 0.46, 17.098], [0.777, 10.432, 17.613], [4.89, 8.663, 6.501], [4.487, 3.018, 12.566], [7.114, 5.418, 15.303], [6.422, 5.984, 10.178], [4.011, 6.137, 16.679], [2.496, 4.707, 15.174], [3.679, 10.112, 8.34], [10.27, 10.38, 7.356], [7.262, 10.236, 9.648], [9.988, 9.17, 8.37], [6.169, 7.696, 6.957], [6.127, 0.39, 8.521], [6.002, 7.591, 10.119], [3.532, 3.573, 11.379], [9.416, 6.224, 5.599], [9.2, 7.764, 6.094], [9.495, 3.088, 9.934], [0.091, 9.446, 11.462], [0.591, 6.234, 14.341], [7.168, 1.862, 14.194], [1.298, 8.789, 10.565], [8.571, 9.499, 9.047], [10.389, 3.931, 8.896], [4.618, 7.68, 10.898], [6.724, 9.04, 10.674], [6.95, 3.482, 10.666], [1.531, 7.222, 10.898], [3.232, 0.446, 13.068], [9.216, 4.729, 6.253], [3.746, 9.859, 6.719], [6.428, 7.874, 8.58], [5.076, 3.48, 6.091], [2.205, 9.547, 6.179], [0.645, 10.102, 6.023], [0.906, 2.618, 6.354], [0.977, 9.071, 8.99], [0.717, 1.18, 5.551], [4.489, 4.087, 10.162], [3.995, 2.358, 6.62], [5.842, 6.102, 6.658], [2.51, 2.918, 6.228], [4.596, 0.791, 9.002], [4.494, 0.78, 10.614], [0.59, 2.769, 7.974], [10.373, 3.712, 5.677], [8.966, 8.24, 13.153], [10.183, 8.895, 5.328], [5.761, 10.262, 13.139], [3.213, 7.214, 14.236], [2.542, 4.831, 11.665], [9.761, 4.73, 20.85], [2.535, 9.753, 11.017], [8.874, 4.67, 17.565], [8.32, 6.02, 14.345], [1.012, 0.594, 21.143], [6.261, 8.503, 22.24], [2.757, 3.256, 22.242], [6.261, 9.977, 20.85], [8.046, 8.505, 18.543], [9.625, 1.943, 18.611], [6.26, 2.004, 20.657], [4.621, 6.288, 19.049], [4.591, 0.819, 18.967], [4.509, 1.96, 22.615], [1.011, 1.965, 22.615], [5.069, 3.544, 17.655], [7.724, 9.988, 17.235], [9.76, 3.258, 22.242], [2.762, 9.98, 20.856], [9.659, 7.565, 15.007], [6.258, 3.255, 22.242], [9.504, 6.559, 16.823], [1.011, 7.213, 22.616], [9.764, 8.507, 22.244], [4.175, 10.296, 17.271], [2.761, 2.007, 20.657], [1.71, 7.095, 16.435], [4.51, 0.593, 21.142], [4.508, 5.841, 21.135], [4.881, 7.61, 15.58], [6.264, 7.253, 20.653], [6.693, 6.48, 16.501], [8.007, 1.96, 22.613], [5.232, 1.581, 13.739], [6.201, 0.783, 16.951], [6.122, 2.142, 18.517], [8.012, 7.21, 22.609], [1.01, 5.846, 21.139], [9.862, 7.462, 18.611], [1.007, 4.407, 22.668], [4.053, 9.47, 15.357], [7.928, 3.21, 18.57], [7.929, 4.173, 15.942], [4.509, 4.401, 22.663], [2.785, 6.934, 18.245], [2.048, 0.196, 16.648], [9.767, 2.009, 20.658], [2.761, 8.505, 22.242], [0.882, 0.836, 18.966], [7.931, 0.728, 18.968], [8.273, 9.018, 15.572], [5.793, 8.754, 17.271], [8.009, 4.402, 22.664], [10.393, 3.504, 17.709], [9.763, 9.979, 20.855], [8.738, 2.766, 12.323], [0.96, 6.214, 18.993], [6.26, 4.727, 20.85], [4.268, 4.075, 15.911], [9.018, 0.267, 13.221], [4.512, 7.208, 22.609], [2.759, 7.256, 20.655], [9.771, 7.259, 20.656], [4.258, 2.117, 15.368], [8.009, 5.842, 21.138], [8.071, 5.991, 18.982], [2.758, 4.729, 20.853], [8.01, 0.591, 21.142], [4.513, 9.65, 22.667], [8.009, 9.651, 22.668], [1.013, 9.655, 22.672], [6.371, 7.149, 18.497], [0.538, 9.242, 14.191], [2.251, 10.157, 14.746], [3.365, 8.77, 18.162], [0.516, 8.9, 18.023], [7.285, 9.196, 13.718], [5.692, 4.892, 14.749], [9.862, 4.533, 13.647], [5.91, 7.751, 13.937], [4.386, 8.66, 12.706]]}, "structure_after_r2SCAN": {"cell_angstrom": [10.5, 10.5, 28.0], "elements": "Si Si Si O O Si O Si O O O O O Si O Si O Si O O O Si O O Si O O O O O Si Si Si O Si Si O Si O O O O Si O Si O O O O O Si Si O O O Si Si O O O Si O O Si O O O O O O O O O O Hf O Hf Hf Hf O O Hf O O O O O O Hf Hf O Hf Hf O O Hf Hf O O Hf Hf Hf O O O Hf O Hf O Hf Hf O O O O O Hf O O Hf O O O O O O O O O O Hf O O O O O Hf O O Hf O O O Hf O Mg O O Mg O Tm O Tm", "tags": "011111111000010101011101111100100011001111100111110000000001000010010111211122221121122112212122121221212111221211121122111121211211222121222221111111111", "positions_angstrom": [[6.223, 4.49, 6.696], [6.028, 4.473, 9.764], [8.235, 2.581, 10.777], [2.506, 2.29, 11.078], [9.8, 2.649, 14.52], [1.218, 5.621, 11.008], [0.963, 4.957, 9.529], [8.676, 1.893, 13.691], [10.424, 5.312, 11.866], [4.187, 0.811, 6.046], [7.568, 8.087, 6.148], [6.368, 3.982, 8.224], [7.666, 4.291, 5.949], [2.046, 6.394, 15.072], [9.73, 7.758, 7.629], [3.063, 0.806, 11.453], [4.166, 2.169, 8.24], [9.982, 9.561, 12.96], [9.373, 4.705, 7.883], [7.818, 1.035, 10.496], [9.676, 0.672, 17.104], [0.676, 10.61, 17.612], [4.89, 8.663, 6.501], [4.472, 3.08, 12.56], [7.078, 5.563, 15.328], [6.429, 6.001, 10.189], [3.987, 6.245, 16.708], [2.456, 4.818, 15.173], [3.679, 10.112, 8.34], [10.27, 10.38, 7.356], [7.266, 10.247, 9.647], [9.988, 9.17, 8.37], [6.169, 7.696, 6.957], [6.127, 0.39, 8.521], [6.007, 7.609, 10.122], [3.521, 3.626, 11.365], [9.416, 6.224, 5.599], [9.2, 7.764, 6.094], [9.491, 3.092, 9.933], [0.084, 9.48, 11.469], [0.536, 6.349, 14.362], [7.142, 1.916, 14.196], [1.286, 8.821, 10.571], [8.571, 9.499, 9.047], [10.389, 3.931, 8.896], [4.621, 7.722, 10.894], [6.74, 9.047, 10.677], [6.934, 3.493, 10.657], [1.524, 7.256, 10.902], [3.207, 0.532, 13.054], [9.216, 4.729, 6.253], [3.746, 9.859, 6.719], [6.428, 7.874, 8.58], [5.076, 3.48, 6.091], [2.205, 9.547, 6.179], [0.645, 10.102, 6.023], [0.906, 2.618, 6.354], [0.977, 9.071, 8.99], [0.717, 1.18, 5.551], [4.477, 4.137, 10.146], [3.995, 2.358, 6.62], [5.842, 6.102, 6.658], [2.51, 2.918, 6.228], [4.596, 0.791, 9.002], [4.484, 0.796, 10.613], [0.59, 2.769, 7.974], [10.373, 3.712, 5.677], [8.952, 8.337, 13.186], [10.183, 8.895, 5.328], [5.724, 10.334, 13.124], [3.165, 7.318, 14.248], [2.524, 4.874, 11.666], [9.674, 4.914, 20.893], [2.513, 9.804, 11.021], [8.795, 4.83, 17.605], [8.27, 6.196, 14.38], [0.925, 0.779, 21.186], [6.174, 8.688, 22.283], [2.67, 3.441, 22.285], [6.174, 10.161, 20.894], [7.958, 8.666, 18.57], [9.537, 2.112, 18.654], [6.173, 2.189, 20.7], [4.548, 6.443, 19.09], [4.508, 0.953, 19.003], [4.422, 2.144, 22.658], [0.924, 2.149, 22.658], [4.997, 3.659, 17.669], [7.652, 10.137, 17.258], [9.673, 3.443, 22.285], [2.675, 10.164, 20.899], [9.626, 7.702, 15.065], [6.17, 3.44, 22.285], [9.448, 6.708, 16.871], [0.924, 7.397, 22.659], [9.677, 8.692, 22.287], [4.096, 10.433, 17.301], [2.674, 2.192, 20.7], [1.68, 7.195, 16.447], [4.423, 0.778, 21.185], [4.421, 6.026, 21.178], [4.808, 7.742, 15.614], [6.177, 7.438, 20.696], [6.644, 6.591, 16.546], [7.919, 2.145, 22.656], [5.197, 1.642, 13.75], [6.122, 0.925, 16.978], [6.041, 2.27, 18.55], [7.924, 7.395, 22.652], [0.923, 6.031, 21.182], [9.782, 7.633, 18.648], [0.92, 4.592, 22.712], [3.994, 9.614, 15.378], [7.831, 3.361, 18.569], [7.942, 4.322, 15.931], [4.422, 4.586, 22.706], [2.72, 7.053, 18.264], [1.973, 0.368, 16.674], [9.68, 2.194, 20.701], [2.674, 8.69, 22.285], [0.78, 0.961, 18.998], [7.849, 0.887, 19.002], [8.235, 9.157, 15.61], [5.718, 8.892, 17.292], [7.922, 4.587, 22.707], [10.327, 3.7, 17.827], [9.676, 10.164, 20.898], [8.708, 2.817, 12.32], [0.879, 6.407, 19.037], [6.173, 4.911, 20.893], [4.225, 4.188, 15.916], [9.022, 0.357, 13.206], [4.425, 7.393, 22.652], [2.672, 7.441, 20.698], [9.684, 7.443, 20.699], [4.206, 2.23, 15.358], [7.922, 6.026, 21.18], [7.994, 6.152, 19.025], [2.67, 4.914, 20.896], [7.923, 0.776, 21.185], [4.426, 9.834, 22.71], [7.922, 9.836, 22.711], [0.926, 9.84, 22.715], [6.296, 7.3, 18.528], [0.529, 9.359, 14.207], [2.213, 10.331, 14.764], [3.274, 8.894, 18.164], [0.382, 9.061, 17.935], [7.255, 9.274, 13.708], [5.672, 4.992, 14.774], [9.787, 4.639, 13.678], [5.855, 7.867, 13.991], [4.329, 8.726, 12.7]]}, "notes_on_the_results": {"known_limit": "Where our DFT code holds a lanthanide's 4f shell in the core, it uses pslibrary's PAW files with an added f projector. That projector was set by agreement with VASP, so a repeat in VASP isn't wholly independent. "}, "run_times": ["melt and quench of 2 cells with the learned potential PET-MAD, 64 runs (153 atoms): 1,889 to 3,567 s each on 4 vCPUs (AMD EPYC, Intel Xeon).", "r²SCAN relaxation in our DFT code, 128 runs (153 atoms): 100 to 646 s each on 16 vCPUs (AMD EPYC, Intel Xeon).", "HSE06 single point in our DFT code, 4 runs (153 atoms): 414 to 759 s each on 16 vCPUs (AMD EPYC)."]}